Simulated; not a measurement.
{"series": "Binding of C₆H₅N₃, to give M(II) with 2 × benzotriazole, at a net charge of +2", "what_changes": "the element M", "about": "These values are gathered from the members' own records, and the series may have further members that aren't given here. A pair of members is compared in the methods that have both. The methods disagree on it if two put it in opposite orders, each by more than any stated margin, and it's otherwise too close to tell if one is within that margin. Signs are counted likewise. A percentage is null where the mean size is within the margin. Agreement between methods doesn't show that they're right.", "quantities": [{"quantity": "log₁₀ K of binding, with 12 outer waters", "methods_and_checks": ["Single points in def2-TZVPD and SMD water, with any CCSD(T) in a local approximation (DLPNO) and near its basis limit, on B3LYP-D4's structures and vibrations of the lowest forms that a learned potential proposed, at 25 °C. Any CCSD(T) has ωB97M-V's outer waters. All methods share their arrangements, which scatter by about 6 kJ/mol a solute, so small differences between members may be chance. Against 553 binding constants that were measured, or follow from measured constants, ωB97M-V's values with 12 outer waters were 2.5 powers of ten off on average (50% of their mean size), with a mean error of +1.8. The other methods' average misses were: PBE0-D3(BJ) 3.3, r²SCAN-D4 2.9, CCSD(T) 2.5 (on 131). Between like-charged cases that differ only in the ion or the ligand, the 2741 changes were off by 67% of their measured mean size, and 92% of the 1754 of a power of ten or more had the right sign. Within one oxidation state, the 2708 changes were off by 67% of their measured mean size, and 92% of the 1736 of a power of ten or more had the right sign. The check of ωB97M-V, whose marks were 2 powers of ten, 50% and 85%, was missed."], "members": [{"member": "Co", "note": "[Co(C₆H₅N₃)(H₂O)₅]²⁺ + C₆H₅N₃ ⇌ [Co(C₆H₅N₃)₂(H₂O)₄]²⁺ + H₂O.", "ωB97M-V": 4.0, "PBE0-D3(BJ)": 2.8, "r²SCAN-D4": 3.2}, {"member": "Ni", "note": "[Ni(C₆H₅N₃)(H₂O)₅]²⁺ + C₆H₅N₃ ⇌ [Ni(C₆H₅N₃)₂(H₂O)₄]²⁺ + H₂O.", "ωB97M-V": 1.5, "PBE0-D3(BJ)": 2.2, "r²SCAN-D4": 1.7}, {"member": "Cu", "note": "[Cu(C₆H₅N₃)(H₂O)₅]²⁺ + C₆H₅N₃ ⇌ [Cu(C₆H₅N₃)₂(H₂O)₄]²⁺ + H₂O. Its record lists a doubt.", "ωB97M-V": 3.5, "PBE0-D3(BJ)": 2.7, "r²SCAN-D4": 3.8}, {"member": "Zn", "note": "[Zn(C₆H₅N₃)(H₂O)₅]²⁺ + C₆H₅N₃ ⇌ [Zn(C₆H₅N₃)₂(H₂O)₄]²⁺ + H₂O. Its record lists a doubt.", "ωB97M-V": 3.9, "PBE0-D3(BJ)": 3.8, "r²SCAN-D4": 3.2}], "agreement": {"margin": 0.5, "all methods": {"on_each_member's_sign": {"agree": 4, "disagree": 0}, "on_each_pair's_order": {"agree": 2, "disagree": 1, "too_close_to_tell": 3}}, "PBE0-D3(BJ) against ωB97M-V": {"on_each_member's_sign": {"agree": 4, "disagree": 0}, "on_each_pair's_order": {"agree": 2, "disagree": 0, "too_close_to_tell": 4}, "mean_difference": -0.35, "mean_absolute_difference_as_percent_of_the_mean_size": 21.7, "mean_absolute_difference_in_changes_between_members_as_percent_of_their_mean_size": 81.0}, "r²SCAN-D4 against ωB97M-V": {"on_each_member's_sign": {"agree": 4, "disagree": 0}, "on_each_pair's_order": {"agree": 3, "disagree": 0, "too_close_to_tell": 3}, "mean_difference": -0.25, "mean_absolute_difference_as_percent_of_the_mean_size": 15.5, "mean_absolute_difference_in_changes_between_members_as_percent_of_their_mean_size": 53.2}}}, {"quantity": "log₁₀ K of binding, with no outer waters", "methods_and_checks": ["Single points in def2-TZVPD and SMD water, with any CCSD(T) in a local approximation (DLPNO) and near its basis limit, on B3LYP-D4's structures and vibrations of the lowest forms that a learned potential proposed, at 25 °C. Each species' form was chosen by ωB97M-V, allowing for outer waters, and so needn't be its lowest without them, or in another method. Against 553 binding constants that were measured, or follow from measured constants, ωB97M-V's values with no outer waters were 9.3 powers of ten off on average (185% of their mean size), with a mean error of +9.3. The other methods' average misses were: PBE0-D3(BJ) 10.0, r²SCAN-D4 10.1, LC-ωPBE-D3(BJ) 10.4, CCSD(T) 9.1 (on 188). Between like-charged cases that differ only in the ion or the ligand, the 2741 changes were off by 121% of their measured mean size, and 93% of the 1754 of a power of ten or more had the right sign. Within one oxidation state, the 2708 changes were off by 120% of their measured mean size, and 93% of the 1736 of a power of ten or more had the right sign. The check of ωB97M-V, whose marks were 2 powers of ten, 50% and 85%, was missed."], "members": [{"member": "Co", "note": "[Co(C₆H₅N₃)(H₂O)₅]²⁺ + C₆H₅N₃ ⇌ [Co(C₆H₅N₃)₂(H₂O)₄]²⁺ + H₂O.", "ωB97M-V": 1.9, "PBE0-D3(BJ)": 1.8, "r²SCAN-D4": 1.9, "LC-ωPBE-D3(BJ)": 3.0}, {"member": "Ni", "note": "[Ni(C₆H₅N₃)(H₂O)₅]²⁺ + C₆H₅N₃ ⇌ [Ni(C₆H₅N₃)₂(H₂O)₄]²⁺ + H₂O.", "ωB97M-V": 2.2, "PBE0-D3(BJ)": 1.9, "r²SCAN-D4": 2.3, "LC-ωPBE-D3(BJ)": 3.1}, {"member": "Cu", "note": "[Cu(C₆H₅N₃)(H₂O)₅]²⁺ + C₆H₅N₃ ⇌ [Cu(C₆H₅N₃)₂(H₂O)₄]²⁺ + H₂O. Its record lists a doubt.", "ωB97M-V": 2.1, "PBE0-D3(BJ)": 2.4, "r²SCAN-D4": 2.4, "LC-ωPBE-D3(BJ)": 3.9}, {"member": "Zn", "note": "[Zn(C₆H₅N₃)(H₂O)₅]²⁺ + C₆H₅N₃ ⇌ [Zn(C₆H₅N₃)₂(H₂O)₄]²⁺ + H₂O. Its record lists a doubt.", "ωB97M-V": 1.2, "PBE0-D3(BJ)": 1.2, "r²SCAN-D4": 0.8, "LC-ωPBE-D3(BJ)": 2.2}], "agreement": {"margin": 0.5, "all methods": {"on_each_member's_sign": {"agree": 4, "disagree": 0}, "on_each_pair's_order": {"agree": 3, "disagree": 0, "too_close_to_tell": 3}}, "PBE0-D3(BJ) against ωB97M-V": {"on_each_member's_sign": {"agree": 4, "disagree": 0}, "on_each_pair's_order": {"agree": 3, "disagree": 0, "too_close_to_tell": 3}, "mean_difference": -0.025, "mean_absolute_difference_as_percent_of_the_mean_size": 9.5, "mean_absolute_difference_in_changes_between_members_as_percent_of_their_mean_size": 59.4}, "r²SCAN-D4 against ωB97M-V": {"on_each_member's_sign": {"agree": 4, "disagree": 0}, "on_each_pair's_order": {"agree": 3, "disagree": 0, "too_close_to_tell": 3}, "mean_difference": 0.0, "mean_absolute_difference_as_percent_of_the_mean_size": 10.8, "mean_absolute_difference_in_changes_between_members_as_percent_of_their_mean_size": 68.7}, "LC-ωPBE-D3(BJ) against ωB97M-V": {"on_each_member's_sign": {"agree": 4, "disagree": 0}, "on_each_pair's_order": {"agree": 3, "disagree": 0, "too_close_to_tell": 3}, "mean_difference": 1.2, "mean_absolute_difference_as_percent_of_the_mean_size": 64.9, "mean_absolute_difference_in_changes_between_members_as_percent_of_their_mean_size": 87.5}}}, {"quantity": "the product's shortest bond from the centre to that ligand, in Å", "methods_and_checks": ["B3LYP-D4 in C-PCM water, with no outer waters. Each species' form was chosen by ωB97M-V, allowing for outer waters, and so needn't be its lowest without them, or in another method."], "members": [{"member": "Co", "note": "In [Co(C₆H₅N₃)₂(H₂O)₄]²⁺.", "B3LYP-D4": 2.101}, {"member": "Ni", "note": "In [Ni(C₆H₅N₃)₂(H₂O)₄]²⁺.", "B3LYP-D4": 2.06}, {"member": "Cu", "note": "In [Cu(C₆H₅N₃)₂(H₂O)₄]²⁺.", "B3LYP-D4": 2.005}, {"member": "Zn", "note": "In [Zn(C₆H₅N₃)₂(H₂O)₄]²⁺.", "B3LYP-D4": 2.117}]}]}